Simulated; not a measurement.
{"formula": "CeTe3", "space_group": "Cmcm", "property": "relaxed structure and ground state", "method": {"name": "r²SCAN+rVV10", "program": "dft", "spin_orbit_shift_from": {"band gap": "r²SCAN+rVV10+SOC", "formation energy": "r²SCAN+rVV10+SOC"}, "in_general": "The crystal is relaxed with density functional theory in a plane-wave PAW code, using r²SCAN+rVV10, with spin. That is r²SCAN, a meta-GGA functional, with the nonlocal rVV10 term for dispersion forces. DFT starts from a learned potential's guess (PET-MAD or PET-OMat) where that lies near the starting structure, and from the starting structure too where the guess goes far. A few collinear magnetic orders are tried wherever a moment survives, and the relaxation keeps the starting symmetry unless such an order lowers it. All this is at 0 K, for perfectly ordered crystals, without zero-point energy, spin–orbit coupling or a Hubbard U.", "caveats": ["The ground state's runs didn't search the filling of the open d or f shell, so a state of lower energy, perhaps with a gap, may have been missed."]}, "notes": ["r²SCAN leaves the 4f electron of trivalent Ce at the Fermi level, which can make an insulator a metal. A partly filled 4f shell has several states in r²SCAN, and a calculation can end in one that is up to 0.1 eV per atom above the lowest."], "caution": "Some of these results are doubtful; see the notes after them.", "values": {"volume_Å3_per_atom": 31.48, "density_g_per_cm3": 6.9, "formation_energy_eV_per_atom": -1.176, "cohesive_energy_eV_per_atom": 4.14, "band_gap_eV": 0.0, "formation_energy_with_spin_orbit_eV_per_atom": -1.172, "band_gap_with_spin_orbit_eV": 0.0, "magnetic_order": "antiferromagnetic", "net_spin_moment_μB_per_formula_unit": 0.0, "largest_atomic_spin_moment_μB": 0.94}, "structure": {"cell": {"a": 4.394, "b": 26.108, "c": 4.39}, "sites": [["Ce", "4c", 0, 0.1692, 0.25], ["Te", "4c", 0, 0.2957, 0.25], ["Te", "4c", 0, 0.5718, 0.25], ["Te", "4c", 0, 0.9284, 0.25]], "relaxed_in": "r²SCAN+rVV10", "starting_structure": "a calculated one from the Materials Project", "before_relaxation": {"space_group": "Cmcm", "cell": {"a": 4.391, "b": 26.255, "c": 4.393}, "sites": [["Ce", "4c", 0, 0.1689, 0.25], ["Te", "4c", 0, 0.2951, 0.25], ["Te", "4c", 0, 0.5741, 0.25], ["Te", "4c", 0, 0.9261, 0.25]]}}, "notes_on_the_results": {"notes": ["Relaxed CeTe₃: space group Cmcm, 8 atoms in the primitive cell, 31.48 Å³ per atom, 6.90 g/cm³", "Neighbours: Ce has 9 Te (4 at 3.24, 1 at 3.30 and 4 at 3.36 Å). Te1 has 5 Ce (4 at 3.24 and 1 at 3.30 Å). Te2 has 4 Te at 3.11 Å and 2 Ce at 3.36 Å. Te3 has 4 Te at 3.11 Å and 2 Ce at 3.36 Å.", "The strongest bonds, judged by their lengths, form layers, and the shortest contact between those is Te–Te at 4.33 Å.", "Formation energy: −1.176 eV per atom, from fcc Ce (space group Fm-3m) and trigonal Te (space group P3_121).", "Magnetism: undecided, since the states that were compared may fill their orbitals differently. The results here are for the one that ends lowest, which is antiferromagnetic, with no net moment. Spins are opposed in all of the Ce–Ce pairs at 4.39 Å and in half at 5.24 Å. The spins form alternating (111) layers, 3.1 Å apart. The pairs that Te bridges at over 140° are Ce–Te–Ce at 6.21 Å (147°), all parallel. The moments within atomic spheres, whose radii are about 0.4 of each atom's shortest bond and so grow with it, are Ce ±0.94 μB.", "This is the lowest state found from nine collinear starts. On the structure relaxed from parallel spins, rougher runs with fewer k-points give the states these energies in meV per Ce, by the share of Ce–Ce pairs that are opposed: this order (all at 4.39 Å, half at 5.24 Å, none at 6.21 Å and half at 9.08 Å), −92; none at 4.39 Å, all at 5.24 Å, none at 6.21 Å and none at 9.08 Å, −2.2; none at 4.39 Å, none at 5.24 Å, none at 6.21 Å and all at 9.08 Å, 0.0; parallel, 0; half at 4.39 Å, half at 5.24 Å, all at 6.21 Å and none at 9.08 Å, +2.9. With each relaxed and with the full k-points, this state lies 104 meV per Ce below parallel spins. The list leaves out further states, from +2.9 up.", "In our runs on such 4f spins, the parallel order and the best opposed one mostly lie within a few meV, so a difference this large probably comes from another filling of the 4f orbitals. It isn't counted as a coupling of the spins, and the order is in doubt.", "Band gap (r²SCAN+rVV10): none, so it is a metal. The density of states at the Fermi level, averaged over about 0.1 eV, is 0.47 per eV per atom.", "In r²SCAN+rVV10 it is a metal with spin–orbit coupling and without it. The coupling hardly changes the density of states at the Fermi level.", "Spin moments in μB with the coupling (and without it, on the same k-mesh), given without their signs, and started from the ground state's own along c: Ce 0.92 (0.93). Orbital moments aren't counted, and trivalent Ce's opposes its spin and is usually larger, so a small change in its spin doesn't show that the coupling matters little.", "In r²SCAN+rVV10 the coupling raises the formation energy by 0.004 eV per atom, to −1.172."], "on_the_method": {"caveats": ["In our runs on such 4f spins, the parallel order and the best opposed one mostly lie within a few meV, so a difference this large probably comes from another filling of the 4f orbitals. It isn't counted as a coupling of the spins, and the order is in doubt."]}}, "run_times": {"this_calculation": ["r²SCAN+rVV10 single point, 5 runs (8 atoms): from 68 s (160 k-points, spin-polarised, light settings) to 2.3 min (120 k-points, spin-polarised, light settings) on 4 vCPUs, summing to 8.1 min.", "r²SCAN+rVV10 single point, 7 runs (spin-polarised, light settings): from 27 s (16 atoms, 60 k-points) to 57 s (16 atoms, 100 k-points) on 16 vCPUs, summing to 4.7 min.", "r²SCAN+rVV10 relaxation, 3 runs (spin-polarised): from 3.5 min (8 atoms, 144 k-points, 8 steps) to 10 min (16 atoms, 192 k-points, 5 steps) on 16 vCPUs, summing to 17 min.", "r²SCAN+rVV10 relaxation (16 atoms, 96 k-points, spin-polarised, 6 steps): 40 min on 32 vCPUs (Intel Xeon).", "r²SCAN+rVV10 relaxation, with its SCF unconverged (16 atoms, 96 k-points, spin-polarised): 5.8 min on 16 vCPUs (Intel Xeon).", "r²SCAN+rVV10 single point with band energies (16 atoms, 192 k-points, bands at 256 k-points, spin-polarised): 9.7 min on 16 vCPUs (Intel Xeon).", "r²SCAN+rVV10 single point with density of states (16 atoms, 50 k-points, 400-point k-mesh for the density of states, spin-polarised): 4.9 min on 16 vCPUs (Intel Xeon).", "r²SCAN+rVV10+SOC single point with density of states (16 atoms, 50 k-points, 400-point k-mesh for the density of states): 22 min on 16 vCPUs (AMD EPYC).", "Together these used 39 vCPU-hours."]}}